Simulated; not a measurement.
{"formula": "Na3AcPu2S6", "space_group": "C2/m", "property": "band gap", "method": {"name": "HSE06, without phonons or spin–orbit coupling", "program": "dft", "known_error": "We have no test on such magnets, and in our tests on four magnetic dioxides of actinides HSE06 missed the measured gap by 0.3 eV on average."}, "notes": ["Whether the gap is direct is judged in the zone of the magnetic cell, which is 4 times as large as the crystal's primitive cell and folds its bands.", "Spin–orbit coupling, which is left out, splits a partly filled f shell, and may change this gap markedly.", "The remaining notes are on the crystal's structure and ground state.", "A partly filled 5f shell has several states in r²SCAN, and a calculation can end in one that is up to 0.1 eV per atom above the lowest, with another gap and another ranking of the magnetic orders.", "r²SCAN puts the filled 5f levels of plutonium too high and the empty ones too low, so the real gap may be much wider than r²SCAN's.", "r²SCAN can choose the wrong magnetic order, or give one to a crystal that really has none."], "caution": "The crystal's structure or ground state is in some doubt; see the notes after the results.", "values": {"band_gap_eV": 2.76, "gap_type": "indirect", "least_direct_gap_eV": 2.8, "band_gap_with_spin_orbit_eV": null}, "structure": {"cell": {"a": 7.251, "b": 12.562, "c": 7.048, "beta": 110.12}, "sites": [["Na", "2a", 0, 0, 0], ["Na", "4g", 0, 0.3317, 0], ["Ac", "2d", 0, 0.5, 0.5], ["Pu", "4h", 0, 0.1667, 0.5], ["S", "4i", 0.2309, 0, 0.7368], ["S", "8j", 0.2479, 0.1742, 0.2665]], "relaxed_in": "r²SCAN", "starting_structure": "a calculated one from the Alexandria database"}, "ground_state": {"method": "r²SCAN", "program": "dft", "energy_above_hull_meV_per_atom": 10, "band_gap_eV": 0.93, "band_gap_with_spin_orbit_eV": 0.77, "magnetic_order": "antiferromagnetic", "kind_of_order_is_decided_in_this_method": false}, "notes_on_the_results": {"notes": ["HSE06 with spin–orbit coupling isn't set up here for magnets. The change that the coupling makes in r²SCAN would leave a gap of 2.59 eV, but what it does to this partly filled shell there needn't hold in HSE06.", "The remaining notes are on the crystal's structure and ground state.", "The ground state's moments on plutonium are the spins alone, without the orbital moments that spin–orbit coupling brings. The real moments on plutonium, and their order, may be quite different, or they may vanish.", "In its magnetic order, a distortion shifts atoms by up to 0.02 Å, which is averaged out in the structure that is given.", "The ground state's band edges weren't searched for again with spin–orbit coupling, so its gap with that may be too wide.", "A run with spin–orbit coupling can settle in several states, so it was started both afresh and from the saved density of a run without the coupling. The start from the density gives the values with the coupling, since it ended 5 meV per Pu atom below the fresh start, which had a gap of 0.68 eV. These starts can't rule out a still lower state. Each run that read the density was on the DFT code, and its time includes a repeat of the run that saved it.", "The magnetic order is undecided, since the states that were compared may fill their orbitals differently."]}, "run_times": {"this_property": ["HSE06 single point with band energies, with its SCF unconverged, 2 runs (48 atoms, 6 k-points, bands at 3 k-points, spin-polarised): 9.3 to 14 min each on 32 vCPUs (Intel Xeon).", "PBEsol+U single point, 2 runs (48 atoms, 4 k-points, spin-polarised): 14 s to 2.5 min each on 16 vCPUs (AMD EPYC).", "PBEsol+U search for the lowest filling of the orbitals (48 atoms, 4 k-points, spin-polarised, light settings): 5.5 min on 16 vCPUs (AMD EPYC).", "HSE06 single point with band energies (48 atoms, 6 k-points, bands at 3 k-points, spin-polarised): 7.0 h on 32 vCPUs (Intel Xeon).", "Together these used 239 vCPU-hours."]}}